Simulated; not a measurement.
{"material": "amorphous Si₆₆Mg₃₄ oxide", "family": "silicate glasses and oxynitrides", "design": {"base": "Si", "second": "Mg", "second_percent": 34, "third": null, "third_percent": 0, "fourth": null, "fourth_percent": 0, "nitrogen": 0}, "nominal_atomic_percent": {"Mg": 12.78, "O": 62.41, "Si": 24.81}, "method": "One cell of this glass, which learned potentials quenched from the melt and DFT then relaxed. One cell's values scatter about the glass's. Springs kept the hot anions from pairing. So fast a quench leaves more disorder than a real glass has, and the composition may really crystallise or unmix. VASP then calculated the cells in r²SCAN+rVV10 at one k-point, without spin. A learned potential proposes how the ions follow a strain or a field, and directions in which it slides are pinned. That can leave one cell's modulus a fifth too high. The moduli are Voigt's averages, an upper bound. Neighbours are counted within 1.32 times the cation's usual distance to its three nearest anions, and their means are over the cations. The mean bond length averages each kind of bond's median. The formation energy is from the elements' crystals and molecules, with no correction. The electrons' responses are plain r²SCAN's. The spectrum is of independent electrons on a finer mesh, with the empty bands raised by HSE06's shift. Tauc's line is fitted where α is 30,000 to 200,000 per cm, and no gap is given where it ends well below the cells' lowest transitions. The index is at 633 nm, from ε∞ in a finite field, with that spectrum's dispersion.", "check_against_measurements": {"summary": "Against measurements on dense films and bulk glasses of oxides and oxynitrides, this method's mean error, and its root-mean-square error in a change, were: density 1% low and 5% (45 cases); Young's modulus 18% low and 21% (29 cases); index 1% high and 3% (34 cases); dielectric constant κ 3% low and 37% (76 cases); Tauc gap 13% low and 23% (31 cases, and 1 with no value). Over amorphous materials of all sorts, they were 1% high and 2% for 50 bond lengths, and 1% high and 13% for 53 coordination numbers. No formation energy or thermal conductivity was compared.", "properties": {"density": {"bar": "met", "least_change_taken_as_resolved": "12%"}, "Young's modulus": {"bar": "missed, with an error in a change of 21% (23% among films), against a bar of 11% and 64% for predicting no change", "least_change_taken_as_resolved": "26%"}, "refractive index": {"bar": "missed, with an error in a change of 4.1% among films, against a bar of 3.5% and 19% for predicting no change", "least_change_taken_as_resolved": "7%"}, "dielectric constant κ": {"bar": "missed, with an error in a change of 37% (45% among films), against a bar of 15% and 90% for predicting no change", "least_change_taken_as_resolved": "45%"}, "Tauc gap": {"bar": "missed, with an error in a change of 23%, against a bar of 9% and 39% for predicting no change", "least_change_taken_as_resolved": "26%"}, "mean bond length": {"bar": "missed, with an error in a change of 2.7% among films, against a bar of 2% and 22% for predicting no change", "least_change_taken_as_resolved": "4%"}, "mean coordination number": {"bar": "missed, with an error in a change of 13% (15% among films), against a bar of 10% and 69% for predicting no change", "least_change_taken_as_resolved": "17%"}}}, "atoms_in_the_cell": {"Mg": 13, "O": 63, "Si": 25}, "density_g_per_cm3": 2.518, "youngs_modulus_gpa": 83.363, "mean_coordination": 4.289, "mean_bond_length_angstrom": 1.77, "formation_energy_ev_per_atom": -2.974, "static_dielectric_constant": 5.48, "refractive_index": 1.534, "tauc_gap_ev": 6.277, "bulk_modulus_gpa": 50.191, "shear_modulus_gpa": 34.077, "electronic_dielectric_constant": 2.323, "hse06_gap_between_levels_at_gamma_ev": 5.661, "failures": [], "structure_from_the_learned_potential": {"cubic_cell_side_angstrom": 11.058, "positions_angstrom": {"Mg": [[4.112, 3.684, 6.368], [5.392, 4.975, 3.416], [10.844, 2.007, 2.458], [2.331, 6.367, 1.242], [10.016, 10.255, 3.015], [1.825, 10.902, 2.64], [10.358, 7.217, 1.069], [8.966, 1.503, 5.128], [8.138, 1.47, 1.683], [7.127, 1.731, 7.44], [5.18, 10.434, 3.011], [1.004, 3.17, 4.761], [7.454, 4.888, 1.273]], "O": [[3.561, 5.75, 3.472], [3.106, 5.393, 10.892], [0.22, 10.997, 1.555], [0.495, 8.849, 8.906], [0.676, 9.892, 3.924], [5.877, 6.042, 1.753], [4.941, 6.158, 8.187], [2.282, 0.488, 6.011], [2.967, 3.138, 4.932], [3.456, 10.238, 1.863], [6.672, 4.195, 7.727], [6.58, 7.78, 10.931], [9.906, 1.911, 0.711], [0.005, 10.845, 7.274], [4.877, 2.106, 7.108], [9.845, 6.121, 3.965], [1.777, 7.502, 4.112], [8.497, 1.398, 8.753], [3.093, 9.425, 4.906], [0.907, 0.873, 10.261], [7.5, 7.204, 3.934], [2.223, 3.058, 10.095], [9.717, 10.661, 10.463], [0.958, 8.607, 6.309], [9.146, 8.6, 2.216], [4.772, 3.858, 9.53], [1.192, 2.052, 7.851], [4.355, 10.619, 7.06], [2.571, 7.36, 8.649], [8.032, 5.485, 5.795], [4.464, 2.872, 2.702], [7.891, 9.718, 4.169], [6.829, 5.358, 10.049], [7.334, 0.42, 10.958], [7.624, 0.299, 6.116], [5.744, 0.716, 8.99], [5.458, 10.123, 4.938], [8.032, 7.299, 8.771], [3.189, 0.891, 9.005], [8.752, 6.322, 0.287], [1.196, 5.175, 4.655], [9.309, 1.019, 3.256], [0.555, 5.989, 2.084], [1.866, 1.82, 3.016], [6.85, 3.059, 1.332], [5.071, 10.071, 10.886], [4.131, 7.904, 0.982], [7.067, 8.791, 6.63], [1.019, 7.409, 11.038], [2.606, 9.332, 10.429], [4.906, 1.576, 0.353], [10.998, 1.784, 5.582], [2.821, 4.741, 8.192], [3.965, 0.75, 4.182], [9.569, 8.7, 7.21], [7.835, 9.855, 8.923], [3.154, 6.25, 6.155], [10.79, 3.705, 3.326], [7.813, 2.859, 5.922], [6.31, 8.717, 2.271], [5.618, 4.426, 5.343], [7.621, 4.738, 3.258], [6.28, 0.854, 2.434]], "Si": [[1.556, 8.919, 4.844], [4.443, 0.861, 8.003], [11.055, 9.249, 7.434], [3.788, 10.754, 5.524], [5.736, 0.446, 10.591], [2.539, 6.161, 4.612], [1.837, 1.722, 9.298], [0.876, 0.993, 6.637], [10.714, 0.613, 0.179], [1.662, 8.167, 9.776], [6.971, 10.024, 5.543], [3.741, 9.448, 0.491], [8.399, 0.129, 9.662], [3.203, 4.29, 9.798], [7.778, 8.52, 3.076], [0.046, 5.272, 3.419], [3.342, 6.248, 7.79], [7.043, 4.237, 6.11], [8.099, 8.668, 7.877], [7.651, 6.771, 10.245], [5.603, 2.136, 1.729], [5.718, 7.526, 1.222], [5.804, 4.921, 8.875], [8.279, 5.818, 4.23], [3.309, 2.174, 3.696]]}}, "structure_relaxed_by_dft": {"cubic_cell_side_angstrom": 11.014, "positions_angstrom": {"Mg": [[4.086, 3.688, 6.347], [5.38, 4.975, 3.402], [10.797, 2.013, 2.466], [2.354, 6.326, 1.284], [9.972, 10.205, 3.022], [1.821, 10.872, 2.66], [10.337, 7.181, 1.057], [8.928, 1.487, 5.106], [8.11, 1.459, 1.67], [7.129, 1.737, 7.425], [5.135, 10.406, 2.986], [0.969, 3.176, 4.797], [7.438, 4.887, 1.265]], "O": [[3.532, 5.72, 3.409], [3.129, 5.391, 10.855], [0.228, 10.908, 1.565], [0.439, 8.726, 8.875], [0.661, 9.872, 3.954], [5.862, 6.037, 1.743], [4.944, 6.109, 8.144], [2.277, 0.49, 6.001], [2.933, 3.156, 4.918], [3.435, 10.221, 1.842], [6.668, 4.139, 7.713], [6.546, 7.761, 10.857], [9.886, 1.885, 0.71], [0.018, 10.757, 7.259], [4.858, 2.094, 7.032], [9.805, 6.144, 3.977], [1.778, 7.483, 4.05], [8.516, 1.387, 8.715], [3.089, 9.387, 4.886], [0.931, 0.835, 10.238], [7.438, 7.191, 3.927], [2.187, 3.065, 10.071], [9.693, 10.581, 10.431], [0.971, 8.514, 6.291], [9.11, 8.558, 2.201], [4.747, 3.808, 9.486], [1.165, 2.035, 7.836], [4.339, 10.559, 7.047], [2.589, 7.342, 8.623], [8.001, 5.483, 5.801], [4.445, 2.885, 2.691], [7.869, 9.688, 4.155], [6.796, 5.325, 10.034], [7.321, 0.415, 10.91], [7.61, 0.287, 6.123], [5.755, 0.749, 8.935], [5.434, 10.112, 4.911], [7.995, 7.24, 8.709], [3.201, 0.92, 8.979], [8.726, 6.308, 0.286], [1.181, 5.174, 4.658], [9.267, 1.007, 3.238], [0.548, 5.935, 2.08], [1.839, 1.84, 2.99], [6.836, 3.063, 1.32], [5.041, 10.046, 10.804], [4.099, 7.89, 0.957], [6.998, 8.74, 6.594], [1.05, 7.372, 0.015], [2.567, 9.332, 10.36], [4.887, 1.588, 0.34], [10.939, 1.75, 5.565], [2.816, 4.725, 8.15], [3.92, 0.759, 4.153], [9.511, 8.638, 7.125], [7.814, 9.8, 8.876], [3.157, 6.238, 6.111], [10.697, 3.693, 3.371], [7.783, 2.846, 5.874], [6.277, 8.709, 2.245], [5.589, 4.435, 5.33], [7.595, 4.732, 3.257], [6.25, 0.856, 2.421]], "Si": [[1.554, 8.874, 4.83], [4.44, 0.868, 7.961], [11.002, 9.158, 7.399], [3.779, 10.722, 5.507], [5.725, 0.461, 10.536], [2.532, 6.143, 4.574], [1.831, 1.716, 9.277], [0.862, 0.967, 6.626], [10.691, 0.576, 0.192], [1.653, 8.124, 9.744], [6.941, 9.989, 5.523], [3.707, 9.437, 0.462], [8.391, 0.113, 9.617], [3.189, 4.277, 9.766], [7.737, 8.496, 3.056], [0.023, 5.259, 3.428], [3.344, 6.236, 7.748], [7.016, 4.222, 6.088], [8.052, 8.613, 7.822], [7.623, 6.742, 10.195], [5.582, 2.146, 1.718], [5.686, 7.516, 1.198], [5.791, 4.871, 8.85], [8.239, 5.82, 4.234], [3.279, 2.195, 3.678]]}}, "run_times": ["melt and quench on the learned potential PET-MAD-S 1.6 (with VASP's single points, to correct its pressure), 6 runs (99 to 101 atoms): 6,175 to 10,473 s each on 4 vCPUs (AMD EPYC).", "r²SCAN+rVV10 relaxation in VASP, 6 runs (99 to 101 atoms): 248 to 374 s each on 16 vCPUs (AMD EPYC, Intel Xeon).", "r²SCAN response to a field in VASP, 4 runs (101 atoms): 631 to 1,437 s each on 16 vCPUs (AMD EPYC, Intel Xeon).", "r²SCAN response to a field in VASP (again, by damped steps, as the Born charges had missed their sum rule), 2 runs (101 atoms): 1,213 to 1,295 s each on 16 vCPUs (AMD EPYC).", "r²SCAN+rVV10 force constants in VASP, 4 runs (101 atoms): 391 to 646 s each on 16 vCPUs (AMD EPYC, Intel Xeon).", "r²SCAN+rVV10 elastic constants in VASP, 5 runs (99 to 101 atoms): 502 to 1,033 s each on 16 vCPUs (AMD EPYC, Intel Xeon).", "HSE06 levels in VASP, 4 runs (101 atoms): 120 to 162 s each on 16 vCPUs (AMD EPYC).", "r²SCAN optical spectrum in VASP, 4 runs (101 atoms): 296 to 550 s each on 16 vCPUs (AMD EPYC).", "r²SCAN+rVV10 elastic constants in VASP, with no result: 923 s on 16 vCPUs (AMD EPYC)."]}